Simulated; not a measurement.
{"series": "Core levels after a step on bare Ru(0001): MCl₅ dissociates at its bond to Cl", "what_changes": "the central atom M", "about": "These values are gathered from the members' own records, and the series may have further members that aren't given here. A pair of members is compared in the methods that have both. The methods disagree on it if two put it in opposite orders, each by more than any stated margin, and it's otherwise too close to tell if one is within that margin. Signs are counted likewise. A percentage is null where the mean size is within the margin. Agreement between methods doesn't show that they're right.", "quantities": [{"quantity": "Cl 2p3/2 binding energy from the Fermi level, in eV", "methods_and_checks": ["Plane-wave PAW DFT in VASP 6.6.1, as the difference of total energies with and without a core hole, corrected on a surface for the hole's periodic images. Each functional takes the same structure, which r²SCAN+rVV10 in our DFT code relaxed, mostly from a learned potential's proposal. Each element's binding energies are tied to one measured line, so the functionals' agreement on their size shows little, and it's their changes between members that test them. The runs have a frozen core, and on our test molecules r²SCAN's 2p shifts of Al, Si, P and S were on average 6 to 7% larger than all-electron PySCF's, by up to 0.6 eV, and some metals' were off by as large a share or more. A small shift whose initial- and final-state parts nearly cancel can be off by a larger one. A member with unlike atoms of an element gives the sort that its note names. Unless the quantity names an element, that atom can be of another element from one member to the next, as the one that binds comes first. Outside metals each face has its own zero, its vacuum level, so a change of binding energy between faces includes that of their potentials, and spectra wouldn't show it as it stands. Members can differ in their site and coverage, and their own records have the known errors."], "members": [{"member": "Mo", "note": "2p3/2 of Cl, bonded to 3 Ru of the surface; its own record has a doubt; its sort is unchecked against measurements", "r²SCAN": 198.76, "RPBE": 198.83, "PBEsol": 198.9}, {"member": "Ta", "note": "2p3/2 of Cl, bonded to 3 Ru of the surface; its sort is unchecked against measurements", "r²SCAN": 198.83, "RPBE": 198.9, "PBEsol": 198.97}, {"member": "W", "note": "2p3/2 of Cl, bonded to 3 Ru of the surface; its own record has a doubt; its sort is unchecked against measurements", "r²SCAN": 198.84, "RPBE": 198.91, "PBEsol": 198.98}], "agreement": {"margin": 0.1, "all methods": {"on_each_member's_sign": {"agree": 3, "disagree": 0}, "on_each_pair's_order": {"agree": 0, "disagree": 0, "too_close_to_tell": 3}}, "RPBE against r²SCAN": {"on_each_member's_sign": {"agree": 3, "disagree": 0}, "on_each_pair's_order": {"agree": 0, "disagree": 0, "too_close_to_tell": 3}, "mean_difference": 0.07, "mean_absolute_difference_as_percent_of_the_mean_size": 0.0, "mean_absolute_difference_in_changes_between_members_as_percent_of_their_mean_size": null}, "PBEsol against r²SCAN": {"on_each_member's_sign": {"agree": 3, "disagree": 0}, "on_each_pair's_order": {"agree": 0, "disagree": 0, "too_close_to_tell": 3}, "mean_difference": 0.14, "mean_absolute_difference_as_percent_of_the_mean_size": 0.1, "mean_absolute_difference_in_changes_between_members_as_percent_of_their_mean_size": null}}}, {"quantity": "shift from the substrate's own line, of a surface atom that the species has changed, in eV", "methods_and_checks": ["Plane-wave PAW DFT in VASP 6.6.1, as the difference of total energies with and without a core hole, corrected on a surface for the hole's periodic images. Each functional takes the same structure, which r²SCAN+rVV10 in our DFT code relaxed, mostly from a learned potential's proposal. Each element's binding energies are tied to one measured line, so the functionals' agreement on their size shows little, and it's their changes between members that test them. The runs have a frozen core, and on our test molecules r²SCAN's 2p shifts of Al, Si, P and S were on average 6 to 7% larger than all-electron PySCF's, by up to 0.6 eV, and some metals' were off by as large a share or more. A small shift whose initial- and final-state parts nearly cancel can be off by a larger one. A member with unlike atoms of an element gives the sort that its note names. Unless the quantity names an element, that atom can be of another element from one member to the next, as the one that binds comes first. Outside metals each face has its own zero, its vacuum level, so a change of binding energy between faces includes that of their potentials, and spectra wouldn't show it as it stands. Members can differ in their site and coverage, and their own records have the known errors."], "members": [{"member": "Mo", "note": "3d5/2 of surface Ru bonded to 9 Ru, and to Mo of the species; its own record has a doubt; its sort is unchecked against measurements", "r²SCAN": -0.03, "RPBE": -0.02, "PBEsol": -0.03}, {"member": "Ta", "note": "3d5/2 of surface Ru bonded to 9 Ru, and to Ta of the species; its sort is unchecked against measurements", "r²SCAN": -0.27, "RPBE": -0.27, "PBEsol": -0.29}, {"member": "W", "note": "3d5/2 of surface Ru bonded to 9 Ru, and to W of the species; its own record has a doubt; its sort is unchecked against measurements", "r²SCAN": -0.16, "RPBE": -0.1, "PBEsol": -0.11}], "agreement": {"margin": 0.1, "all methods": {"on_each_member's_sign": {"agree": 1, "disagree": 0, "too_close_to_tell": 2}, "on_each_pair's_order": {"agree": 2, "disagree": 0, "too_close_to_tell": 1}}, "RPBE against r²SCAN": {"on_each_member's_sign": {"agree": 1, "disagree": 0, "too_close_to_tell": 2}, "on_each_pair's_order": {"agree": 2, "disagree": 0, "too_close_to_tell": 1}, "mean_difference": 0.0233, "mean_absolute_difference_as_percent_of_the_mean_size": 15.2, "mean_absolute_difference_in_changes_between_members_as_percent_of_their_mean_size": 25.0}, "PBEsol against r²SCAN": {"on_each_member's_sign": {"agree": 2, "disagree": 0, "too_close_to_tell": 1}, "on_each_pair's_order": {"agree": 2, "disagree": 0, "too_close_to_tell": 1}, "mean_difference": 0.01, "mean_absolute_difference_as_percent_of_the_mean_size": 15.2, "mean_absolute_difference_in_changes_between_members_as_percent_of_their_mean_size": 29.2}}}]}